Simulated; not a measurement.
{"formula": "Sc6NbIn5", "space_group": "Cmmm", "property": "magnetic ground state among collinear orders", "method": {"name": "r²SCAN", "program": "dft", "known_error": "On metals with no moment on V to Ni or in an f shell in our tests, it told rightly whether a magnet has a net moment or is an antiferromagnet in 4 of 7, gave moments to 7 of 18 that have no magnetic order, and made weak magnets' moments several times too large. Its competing phases and elements may have used any of our builds. Put on one zero, their energies agreed within 0.13 meV per atom in nine of ten, but about one magnetic run in fifty ended in another state."}, "structure": {"cell": {"a": 5.002, "b": 15.022, "c": 7.014}, "sites": [["Sc", "4k", 0, 0, 0.247], ["Sc", "8n", 0, 0.3359, 0.2387], ["Nb", "2b", 0.5, 0, 0], ["In", "2c", 0.5, 0, 0.5], ["In", "4i", 0, 0.1559, 0], ["In", "4j", 0, 0.1701, 0.5]], "relaxed_in": "r²SCAN", "starting_structure": "a calculated one from the Alexandria database"}, "values": {"magnetic_order": "none", "kind_of_order_is_decided_in_this_method": true, "net_moment_μB_per_formula_unit": 0.0}, "ground_state": {"method": "r²SCAN", "program": "dft", "energy_above_hull_meV_per_atom": 29}, "notes_on_the_results": {"notes": ["No lower state came from starting with parallel or opposed spins."]}}